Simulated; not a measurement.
{"formula": "Mn(H2PO4)2·4H2O", "space_group": "P-1", "property": "infrared spectrum", "method": {"name": "r²SCAN+U+rVV10 (U = 1.7 eV on Mn), from the harmonic vibrations at Γ and the Born charges, with those charges from Berry phases, and with the electronic permittivity in HSE06", "program": "dft", "known_error": "In our tests of r²SCAN on 200 measured infrared and Raman lines of 41 crystals, half of the frequencies were within 1.6% and nine in ten within 7%, soft ones worst, but no intensity was compared with a measurement; none of those tests was on a magnet."}, "notes": ["In our tests HSE06's electronic permittivity was 5% below the measured one in MnO, and 7 to 25% below PBEsol+U's in four oxides.", "By symmetry, the optical modes are 81Ag, seen in Raman spectra alone; and 78Au, seen in infrared spectra alone.", "Only a few kinds of bond are examined in naming a mode's motion, so it may also stretch others.", "The lines are at their harmonic, transverse frequencies. Stability away from Γ wasn't calculated. Intensities are areas, averaged over directions and for a mole of the formula as it's written. A relative one has the largest as 100, and is null where symmetry forbids the line. Only the main shares of the kinetic energy are given.", "The remaining notes are on the crystal's structure and ground state.", "In our tests on oxides of divalent Mn or Ni, the gap in r²SCAN with a U was mostly too narrow, by up to 1.8 eV.", "r²SCAN+U+rVV10 can choose the wrong magnetic order, or give one to a crystal that really has none."], "caution": "Some of these results are doubtful; see the notes after them.", "values": {"infrared_active_lines": 78, "strongest_line_cm-1": 2786, "its_intensity_km_per_mol": 6035, "total_intensity_km_per_mol": 31706, "highest_polar_longitudinal_frequency_cm-1": 3769, "lines": [{"frequency_cm-1": 55, "symmetry": "Ag", "relative_intensity": null, "raman_active": true, "kinetic_energy": "O 77%"}, {"frequency_cm-1": 67, "symmetry": "Ag", "relative_intensity": null, "raman_active": true, "kinetic_energy": "O 77%"}, {"frequency_cm-1": 76, "symmetry": "Ag", "relative_intensity": null, "raman_active": true, "kinetic_energy": "O 82%"}, {"frequency_cm-1": 82, "symmetry": "Au", "relative_intensity": 0, "raman_active": false, "kinetic_energy": "O 84%"}, {"frequency_cm-1": 84, "symmetry": "Ag", "relative_intensity": null, "raman_active": true, "kinetic_energy": "O 59%, Mn 25%"}, {"frequency_cm-1": 90, "symmetry": "Au", "relative_intensity": 0, "raman_active": false, "kinetic_energy": "O 87%"}, {"frequency_cm-1": 94, "symmetry": "Au", "relative_intensity": 0, "raman_active": false, "kinetic_energy": "O 84%"}, {"frequency_cm-1": 98, "symmetry": "Ag", "relative_intensity": null, "raman_active": true, "kinetic_energy": "O 78%, P 16%"}, {"frequency_cm-1": 101, "symmetry": "Au", "relative_intensity": 0, "raman_active": false, "kinetic_energy": "O 79%"}, {"frequency_cm-1": 101, "symmetry": "Ag", "relative_intensity": null, "raman_active": true, "kinetic_energy": "O 81%"}, {"frequency_cm-1": 102, "symmetry": "Ag", "relative_intensity": null, "raman_active": true, "kinetic_energy": "O 66%, Mn 18%"}, {"frequency_cm-1": 108, "symmetry": "Ag", "relative_intensity": null, "raman_active": true, "kinetic_energy": "O 72%"}, {"frequency_cm-1": 113, "symmetry": "Au", "relative_intensity": 0, "raman_active": false, "kinetic_energy": "O 86%"}, {"frequency_cm-1": 117, "symmetry": "Ag", "relative_intensity": null, "raman_active": true, "kinetic_energy": "O 82%"}, {"frequency_cm-1": 125, "symmetry": "Ag", "relative_intensity": null, "raman_active": true, "kinetic_energy": "O 66%, Mn 22%"}, {"frequency_cm-1": 125, "symmetry": "Au", "relative_intensity": 0, "raman_active": false, "kinetic_energy": "O 72%"}, {"frequency_cm-1": 129, "symmetry": "Au", "relative_intensity": 0, "raman_active": false, "kinetic_energy": "O 82%"}, {"frequency_cm-1": 130, "symmetry": "Ag", "relative_intensity": null, "raman_active": true, "kinetic_energy": "O 68%, Mn 26%"}, {"frequency_cm-1": 144, "symmetry": "Au", "relative_intensity": 0, "raman_active": false, "kinetic_energy": "O 76%"}, {"frequency_cm-1": 147, "symmetry": "Au", "relative_intensity": 0, "raman_active": false, "kinetic_energy": "O 84%", "motion": "shifts H₂O groups"}, {"frequency_cm-1": 154, "symmetry": "Ag", "relative_intensity": null, "raman_active": true, "kinetic_energy": "O 79%"}, {"frequency_cm-1": 155, "symmetry": "Ag", "relative_intensity": null, "raman_active": true, "kinetic_energy": "O 86%", "motion": "shifts H₂O groups"}, {"frequency_cm-1": 159, "symmetry": "Au", "relative_intensity": 0, "raman_active": false, "kinetic_energy": "O 78%"}, {"frequency_cm-1": 161, "symmetry": "Au", "relative_intensity": 0, "raman_active": false, "kinetic_energy": "O 60%, Mn 31%"}, {"frequency_cm-1": 166, "symmetry": "Ag", "relative_intensity": null, "raman_active": true, "kinetic_energy": "O 80%"}, {"frequency_cm-1": 177, "symmetry": "Ag", "relative_intensity": null, "raman_active": true, "kinetic_energy": "O 67%, Mn 17%"}, {"frequency_cm-1": 181, "symmetry": "Au", "relative_intensity": 0, "raman_active": false, "kinetic_energy": "O 57%, Mn 35%"}, {"frequency_cm-1": 182, "symmetry": "Ag", "relative_intensity": null, "raman_active": true, "kinetic_energy": "O 76%"}, {"frequency_cm-1": 187, "symmetry": "Au", "relative_intensity": 0, "raman_active": false, "kinetic_energy": "O 76%, P 15%"}, {"frequency_cm-1": 198, "symmetry": "Ag", "relative_intensity": null, "raman_active": true, "kinetic_energy": "O 60%, Mn 26%"}, {"frequency_cm-1": 198, "symmetry": "Au", "relative_intensity": 3, "raman_active": false, "kinetic_energy": "O 85%", "motion": "shifts H₂O groups"}, {"frequency_cm-1": 211, "symmetry": "Au", "relative_intensity": 0, "raman_active": false, "kinetic_energy": "O 80%", "motion": "shifts H₂O groups"}, {"frequency_cm-1": 215, "symmetry": "Au", "relative_intensity": 1, "raman_active": false, "kinetic_energy": "O 71%"}, {"frequency_cm-1": 224, "symmetry": "Au", "relative_intensity": 2, "raman_active": false, "kinetic_energy": "O 63%, Mn 28%"}, {"frequency_cm-1": 225, "symmetry": "Ag", "relative_intensity": null, "raman_active": true, "kinetic_energy": "O 72%, Mn 20%"}, {"frequency_cm-1": 234, "symmetry": "Ag", "relative_intensity": null, "raman_active": true, "kinetic_energy": "O 84%", "motion": "shifts H₂O groups"}, {"frequency_cm-1": 238, "symmetry": "Au", "relative_intensity": 1, "raman_active": false, "kinetic_energy": "O 80%"}, {"frequency_cm-1": 239, "symmetry": "Ag", "relative_intensity": null, "raman_active": true, "kinetic_energy": "O 87%"}, {"frequency_cm-1": 242, "symmetry": "Ag", "relative_intensity": null, "raman_active": true, "kinetic_energy": "O 69%, Mn 18%"}, {"frequency_cm-1": 256, "symmetry": "Ag", "relative_intensity": null, "raman_active": true, "kinetic_energy": "O 80%"}, {"frequency_cm-1": 267, "symmetry": "Au", "relative_intensity": 1, "raman_active": false, "kinetic_energy": "O 84%"}, {"frequency_cm-1": 269, "symmetry": "Ag", "relative_intensity": null, "raman_active": true, "kinetic_energy": "O 81%", "motion": "shifts H₂O groups"}, {"frequency_cm-1": 275, "symmetry": "Au", "relative_intensity": 0, "raman_active": false, "kinetic_energy": "O 80%", "motion": "shifts H₂O groups"}, {"frequency_cm-1": 293, "symmetry": "Ag", "relative_intensity": null, "raman_active": true, "kinetic_energy": "O 83%", "motion": "shifts H₂O groups"}, {"frequency_cm-1": 303, "symmetry": "Au", "relative_intensity": 0, "raman_active": false, "kinetic_energy": "O 85%"}, {"frequency_cm-1": 325, "symmetry": "Ag", "relative_intensity": null, "raman_active": true, "kinetic_energy": "O 86%"}, {"frequency_cm-1": 328, "symmetry": "Au", "relative_intensity": 0, "raman_active": false, "kinetic_energy": "O 84%"}, {"frequency_cm-1": 337, "symmetry": "Au", "relative_intensity": 2, "raman_active": false, "kinetic_energy": "O 68%, H 20%", "motion": "shifts H₂O groups"}, {"frequency_cm-1": 346, "symmetry": "Ag", "relative_intensity": null, "raman_active": true, "kinetic_energy": "O 85%"}, {"frequency_cm-1": 357, "symmetry": "Au", "relative_intensity": 0, "raman_active": false, "kinetic_energy": "O 89%", "motion": "bends H₂PO₄ groups"}, {"frequency_cm-1": 359, "symmetry": "Ag", "relative_intensity": null, "raman_active": true, "kinetic_energy": "O 81%", "motion": "shifts H₂O groups"}, {"frequency_cm-1": 378, "symmetry": "Au", "relative_intensity": 0, "raman_active": false, "kinetic_energy": "O 86%", "motion": "bends H₂PO₄ groups"}, {"frequency_cm-1": 380, "symmetry": "Au", "relative_intensity": 2, "raman_active": false, "kinetic_energy": "O 73%, H 20%"}, {"frequency_cm-1": 388, "symmetry": "Ag", "relative_intensity": null, "raman_active": true, "kinetic_energy": "O 71%, H 18%", "motion": "shifts H₂O groups"}, {"frequency_cm-1": 399, "symmetry": "Ag", "relative_intensity": null, "raman_active": true, "kinetic_energy": "O 91%", "motion": "bends H₂PO₄ groups"}, {"frequency_cm-1": 400, "symmetry": "Au", "relative_intensity": 0, "raman_active": false, "kinetic_energy": "O 82%", "motion": "bends H₂PO₄ groups"}, {"frequency_cm-1": 404, "symmetry": "Ag", "relative_intensity": null, "raman_active": true, "kinetic_energy": "O 80%", "motion": "bends H₂PO₄ groups"}, {"frequency_cm-1": 406, "symmetry": "Au", "relative_intensity": 4, "raman_active": false, "kinetic_energy": "H 65%, O 29%", "motion": "turns H₂O groups"}, {"frequency_cm-1": 413, "symmetry": "Ag", "relative_intensity": null, "raman_active": true, "kinetic_energy": "H 67%, O 30%", "motion": "turns H₂O groups"}, {"frequency_cm-1": 432, "symmetry": "Au", "relative_intensity": 2, "raman_active": false, "kinetic_energy": "H 71%, O 23%", "motion": "turns H₂O groups"}, {"frequency_cm-1": 449, "symmetry": "Ag", "relative_intensity": null, "raman_active": true, "kinetic_energy": "O 88%", "motion": "bends H₂PO₄ groups"}, {"frequency_cm-1": 461, "symmetry": "Au", "relative_intensity": 2, "raman_active": false, "kinetic_energy": "O 75%", "motion": "bends H₂PO₄ groups"}, {"frequency_cm-1": 487, "symmetry": "Au", "relative_intensity": 2, "raman_active": false, "kinetic_energy": "O 69%, P 22%", "motion": "bends H₂PO₄ groups"}, {"frequency_cm-1": 488, "symmetry": "Ag", "relative_intensity": null, "raman_active": true, "kinetic_energy": "O 70%, P 21%", "motion": "bends H₂PO₄ groups"}, {"frequency_cm-1": 497, "symmetry": "Au", "relative_intensity": 6, "raman_active": false, "kinetic_energy": "O 67%, H 20%", "motion": "bends H₂PO₄ groups"}, {"frequency_cm-1": 505, "symmetry": "Ag", "relative_intensity": null, "raman_active": true, "kinetic_energy": "O 66%, P 23%", "motion": "bends H₂PO₄ groups"}, {"frequency_cm-1": 515, "symmetry": "Au", "relative_intensity": 0, "raman_active": false, "kinetic_energy": "O 65%, P 18%, H 16%", "motion": "bends H₂PO₄ groups"}, {"frequency_cm-1": 518, "symmetry": "Ag", "relative_intensity": null, "raman_active": true, "kinetic_energy": "O 51%, H 33%, P 16%", "motion": "bends H₂PO₄ groups"}, {"frequency_cm-1": 519, "symmetry": "Au", "relative_intensity": 4, "raman_active": false, "kinetic_energy": "O 58%, H 27%", "motion": "bends H₂PO₄ groups"}, {"frequency_cm-1": 522, "symmetry": "Au", "relative_intensity": 0, "raman_active": false, "kinetic_energy": "O 66%, P 21%", "motion": "bends H₂PO₄ groups"}, {"frequency_cm-1": 525, "symmetry": "Ag", "relative_intensity": null, "raman_active": true, "kinetic_energy": "O 71%, P 19%", "motion": "bends H₂PO₄ groups"}, {"frequency_cm-1": 529, "symmetry": "Ag", "relative_intensity": null, "raman_active": true, "kinetic_energy": "O 62%, H 18%, P 18%", "motion": "bends H₂PO₄ groups"}, {"frequency_cm-1": 547, "symmetry": "Au", "relative_intensity": 3, "raman_active": false, "kinetic_energy": "O 63%, H 25%", "motion": "bends H₂PO₄ groups"}, {"frequency_cm-1": 554, "symmetry": "Ag", "relative_intensity": null, "raman_active": true, "kinetic_energy": "O 74%, P 16%", "motion": "bends H₂PO₄ groups"}, {"frequency_cm-1": 561, "symmetry": "Ag", "relative_intensity": null, "raman_active": true, "kinetic_energy": "H 63%, O 32%", "motion": "turns H₂O groups"}, {"frequency_cm-1": 562, "symmetry": "Au", "relative_intensity": 1, "raman_active": false, "kinetic_energy": "H 66%, O 27%", "motion": "turns H₂O groups"}, {"frequency_cm-1": 580, "symmetry": "Ag", "relative_intensity": null, "raman_active": true, "kinetic_energy": "H 85%", "motion": "turns H₂O groups"}, {"frequency_cm-1": 581, "symmetry": "Au", "relative_intensity": 0, "raman_active": false, "kinetic_energy": "H 54%, O 37%"}, {"frequency_cm-1": 598, "symmetry": "Ag", "relative_intensity": null, "raman_active": true, "kinetic_energy": "H 86%", "motion": "turns H₂O groups"}, {"frequency_cm-1": 626, "symmetry": "Ag", "relative_intensity": null, "raman_active": true, "kinetic_energy": "H 92%", "motion": "turns H₂O groups"}, {"frequency_cm-1": 632, "symmetry": "Au", "relative_intensity": 4, "raman_active": false, "kinetic_energy": "H 93%", "motion": "turns H₂O groups"}, {"frequency_cm-1": 639, "symmetry": "Au", "relative_intensity": 1, "raman_active": false, "kinetic_energy": "H 94%", "motion": "turns H₂O groups"}, {"frequency_cm-1": 646, "symmetry": "Ag", "relative_intensity": null, "raman_active": true, "kinetic_energy": "H 91%", "motion": "turns H₂O groups"}, {"frequency_cm-1": 652, "symmetry": "Au", "relative_intensity": 2, "raman_active": false, "kinetic_energy": "H 93%", "motion": "turns H₂O groups"}, {"frequency_cm-1": 657, "symmetry": "Ag", "relative_intensity": null, "raman_active": true, "kinetic_energy": "H 94%", "motion": "turns H₂O groups"}, {"frequency_cm-1": 712, "symmetry": "Ag", "relative_intensity": null, "raman_active": true, "kinetic_energy": "H 95%"}, {"frequency_cm-1": 712, "symmetry": "Au", "relative_intensity": 0, "raman_active": false, "kinetic_energy": "H 96%", "motion": "turns H₂O groups"}, {"frequency_cm-1": 759, "symmetry": "Au", "relative_intensity": 5, "raman_active": false, "kinetic_energy": "H 93%", "motion": "turns H₂O groups"}, {"frequency_cm-1": 799, "symmetry": "Ag", "relative_intensity": null, "raman_active": true, "kinetic_energy": "H 94%", "motion": "turns H₂O groups"}, {"frequency_cm-1": 807, "symmetry": "Au", "relative_intensity": 1, "raman_active": false, "kinetic_energy": "H 95%", "motion": "bends H₂PO₄ groups"}, {"frequency_cm-1": 810, "symmetry": "Ag", "relative_intensity": null, "raman_active": true, "kinetic_energy": "H 90%", "motion": "turns H₂O groups"}, {"frequency_cm-1": 827, "symmetry": "Au", "relative_intensity": 4, "raman_active": false, "kinetic_energy": "H 92%", "motion": "turns H₂O groups"}, {"frequency_cm-1": 828, "symmetry": "Ag", "relative_intensity": null, "raman_active": true, "kinetic_energy": "H 90%", "motion": "turns H₂O groups"}, {"frequency_cm-1": 836, "symmetry": "Ag", "relative_intensity": null, "raman_active": true, "kinetic_energy": "H 90%", "motion": "turns H₂O groups"}, {"frequency_cm-1": 845, "symmetry": "Au", "relative_intensity": 2, "raman_active": false, "kinetic_energy": "H 90%", "motion": "turns H₂O groups"}, {"frequency_cm-1": 877, "symmetry": "Ag", "relative_intensity": null, "raman_active": true, "kinetic_energy": "O 71%, H 22%", "motion": "stretches P–O symmetrically"}, {"frequency_cm-1": 879, "symmetry": "Au", "relative_intensity": 1, "raman_active": false, "kinetic_energy": "O 76%", "motion": "stretches P–O symmetrically"}, {"frequency_cm-1": 892, "symmetry": "Au", "relative_intensity": 1, "raman_active": false, "kinetic_energy": "O 84%", "motion": "stretches P–O symmetrically"}, {"frequency_cm-1": 898, "symmetry": "Ag", "relative_intensity": null, "raman_active": true, "kinetic_energy": "O 83%", "motion": "stretches P–O symmetrically"}, {"frequency_cm-1": 918, "symmetry": "Ag", "relative_intensity": null, "raman_active": true, "kinetic_energy": "H 73%, O 22%"}, {"frequency_cm-1": 923, "symmetry": "Au", "relative_intensity": 3, "raman_active": false, "kinetic_energy": "H 69%, O 22%"}, {"frequency_cm-1": 937, "symmetry": "Au", "relative_intensity": 3, "raman_active": false, "kinetic_energy": "H 58%, O 27%, P 16%"}, {"frequency_cm-1": 938, "symmetry": "Ag", "relative_intensity": null, "raman_active": true, "kinetic_energy": "H 39%, O 38%, P 23%", "motion": "stretches P–O antisymmetrically"}, {"frequency_cm-1": 949, "symmetry": "Au", "relative_intensity": 18, "raman_active": false, "kinetic_energy": "O 50%, P 32%, H 17%", "motion": "stretches P–O antisymmetrically"}, {"frequency_cm-1": 956, "symmetry": "Ag", "relative_intensity": null, "raman_active": true, "kinetic_energy": "O 45%, P 31%, H 24%", "motion": "stretches P–O antisymmetrically"}, {"frequency_cm-1": 974, "symmetry": "Ag", "relative_intensity": null, "raman_active": true, "kinetic_energy": "H 67%, O 19%"}, {"frequency_cm-1": 976, "symmetry": "Au", "relative_intensity": 1, "raman_active": false, "kinetic_energy": "H 83%", "motion": "turns H₂O groups"}, {"frequency_cm-1": 1001, "symmetry": "Au", "relative_intensity": 3, "raman_active": false, "kinetic_energy": "H 48%, O 35%, P 17%"}, {"frequency_cm-1": 1011, "symmetry": "Ag", "relative_intensity": null, "raman_active": true, "kinetic_energy": "H 66%, O 26%"}, {"frequency_cm-1": 1042, "symmetry": "Au", "relative_intensity": 17, "raman_active": false, "kinetic_energy": "O 62%, P 33%", "motion": "stretches P–O symmetrically"}, {"frequency_cm-1": 1045, "symmetry": "Ag", "relative_intensity": null, "raman_active": true, "kinetic_energy": "H 89%"}, {"frequency_cm-1": 1058, "symmetry": "Ag", "relative_intensity": null, "raman_active": true, "kinetic_energy": "O 58%, P 33%", "motion": "stretches P–O"}, {"frequency_cm-1": 1059, "symmetry": "Au", "relative_intensity": 3, "raman_active": false, "kinetic_energy": "H 75%, O 20%"}, {"frequency_cm-1": 1083, "symmetry": "Ag", "relative_intensity": null, "raman_active": true, "kinetic_energy": "O 62%, P 29%", "motion": "stretches P–O symmetrically"}, {"frequency_cm-1": 1098, "symmetry": "Au", "relative_intensity": 1, "raman_active": false, "kinetic_energy": "O 52%, P 28%, H 20%", "motion": "stretches P–O symmetrically"}, {"frequency_cm-1": 1132, "symmetry": "Ag", "relative_intensity": null, "raman_active": true, "kinetic_energy": "O 54%, P 38%", "motion": "stretches P–O antisymmetrically"}, {"frequency_cm-1": 1136, "symmetry": "Au", "relative_intensity": 20, "raman_active": false, "kinetic_energy": "O 54%, P 39%", "motion": "stretches P–O antisymmetrically"}, {"frequency_cm-1": 1164, "symmetry": "Ag", "relative_intensity": null, "raman_active": true, "kinetic_energy": "O 55%, P 36%", "motion": "stretches P–O antisymmetrically"}, {"frequency_cm-1": 1187, "symmetry": "Au", "relative_intensity": 3, "raman_active": false, "kinetic_energy": "O 52%, P 33%", "motion": "stretches P–O antisymmetrically"}, {"frequency_cm-1": 1247, "symmetry": "Au", "relative_intensity": 2, "raman_active": false, "kinetic_energy": "H 90%", "motion": "bends H₂PO₄ groups"}, {"frequency_cm-1": 1251, "symmetry": "Ag", "relative_intensity": null, "raman_active": true, "kinetic_energy": "H 89%", "motion": "bends H₂PO₄ groups"}, {"frequency_cm-1": 1278, "symmetry": "Ag", "relative_intensity": null, "raman_active": true, "kinetic_energy": "H 85%", "motion": "bends H₂PO₄ groups"}, {"frequency_cm-1": 1290, "symmetry": "Au", "relative_intensity": 8, "raman_active": false, "kinetic_energy": "H 84%", "motion": "bends H₂PO₄ groups"}, {"frequency_cm-1": 1307, "symmetry": "Au", "relative_intensity": 0, "raman_active": false, "kinetic_energy": "H 90%", "motion": "bends H₂PO₄ groups"}, {"frequency_cm-1": 1313, "symmetry": "Ag", "relative_intensity": null, "raman_active": true, "kinetic_energy": "H 90%", "motion": "bends H₂PO₄ groups"}, {"frequency_cm-1": 1338, "symmetry": "Ag", "relative_intensity": null, "raman_active": true, "kinetic_energy": "H 89%", "motion": "bends H₂PO₄ groups"}, {"frequency_cm-1": 1344, "symmetry": "Au", "relative_intensity": 4, "raman_active": false, "kinetic_energy": "H 86%", "motion": "bends H₂PO₄ groups"}, {"frequency_cm-1": 1639, "symmetry": "Au", "relative_intensity": 4, "raman_active": false, "kinetic_energy": "H 93%", "motion": "bends H₂O groups"}, {"frequency_cm-1": 1643, "symmetry": "Ag", "relative_intensity": null, "raman_active": true, "kinetic_energy": "H 94%", "motion": "bends H₂O groups"}, {"frequency_cm-1": 1660, "symmetry": "Ag", "relative_intensity": null, "raman_active": true, "kinetic_energy": "H 93%", "motion": "bends H₂O groups"}, {"frequency_cm-1": 1662, "symmetry": "Au", "relative_intensity": 3, "raman_active": false, "kinetic_energy": "H 93%", "motion": "bends H₂O groups"}, {"frequency_cm-1": 1667, "symmetry": "Ag", "relative_intensity": null, "raman_active": true, "kinetic_energy": "H 94%", "motion": "bends H₂O groups"}, {"frequency_cm-1": 1670, "symmetry": "Ag", "relative_intensity": null, "raman_active": true, "kinetic_energy": "H 94%", "motion": "bends H₂O groups"}, {"frequency_cm-1": 1672, "symmetry": "Au", "relative_intensity": 0, "raman_active": false, "kinetic_energy": "H 94%", "motion": "bends H₂O groups"}, {"frequency_cm-1": 1688, "symmetry": "Au", "relative_intensity": 2, "raman_active": false, "kinetic_energy": "H 94%", "motion": "bends H₂O groups"}, {"frequency_cm-1": 2719, "symmetry": "Ag", "relative_intensity": null, "raman_active": true, "kinetic_energy": "H 93%", "motion": "stretches O–H"}, {"frequency_cm-1": 2735, "symmetry": "Au", "relative_intensity": 62, "raman_active": false, "kinetic_energy": "H 93%", "motion": "stretches O–H"}, {"frequency_cm-1": 2786, "symmetry": "Au", "relative_intensity": 100, "raman_active": false, "kinetic_energy": "H 93%", "motion": "stretches O–H"}, {"frequency_cm-1": 2791, "symmetry": "Ag", "relative_intensity": null, "raman_active": true, "kinetic_energy": "H 93%", "motion": "stretches O–H"}, {"frequency_cm-1": 2921, "symmetry": "Au", "relative_intensity": 17, "raman_active": false, "kinetic_energy": "H 93%", "motion": "stretches O–H"}, {"frequency_cm-1": 2935, "symmetry": "Ag", "relative_intensity": null, "raman_active": true, "kinetic_energy": "H 93%", "motion": "stretches O–H"}, {"frequency_cm-1": 3037, "symmetry": "Ag", "relative_intensity": null, "raman_active": true, "kinetic_energy": "H 94%", "motion": "stretches O–H"}, {"frequency_cm-1": 3047, "symmetry": "Au", "relative_intensity": 40, "raman_active": false, "kinetic_energy": "H 94%", "motion": "stretches O–H"}, {"frequency_cm-1": 3189, "symmetry": "Au", "relative_intensity": 25, "raman_active": false, "kinetic_energy": "H 93%", "motion": "stretches O–H"}, {"frequency_cm-1": 3194, "symmetry": "Ag", "relative_intensity": null, "raman_active": true, "kinetic_energy": "H 93%", "motion": "stretches O–H"}, {"frequency_cm-1": 3231, "symmetry": "Ag", "relative_intensity": null, "raman_active": true, "kinetic_energy": "H 94%", "motion": "stretches O–H"}, {"frequency_cm-1": 3239, "symmetry": "Au", "relative_intensity": 39, "raman_active": false, "kinetic_energy": "H 94%", "motion": "stretches O–H"}, {"frequency_cm-1": 3349, "symmetry": "Ag", "relative_intensity": null, "raman_active": true, "kinetic_energy": "H 94%", "motion": "stretches O–H"}, {"frequency_cm-1": 3352, "symmetry": "Au", "relative_intensity": 15, "raman_active": false, "kinetic_energy": "H 94%", "motion": "stretches O–H"}, {"frequency_cm-1": 3422, "symmetry": "Au", "relative_intensity": 18, "raman_active": false, "kinetic_energy": "H 95%", "motion": "stretches O–H"}, {"frequency_cm-1": 3426, "symmetry": "Ag", "relative_intensity": null, "raman_active": true, "kinetic_energy": "H 94%", "motion": "stretches O–H"}, {"frequency_cm-1": 3436, "symmetry": "Au", "relative_intensity": 19, "raman_active": false, "kinetic_energy": "H 94%", "motion": "stretches O–H"}, {"frequency_cm-1": 3451, "symmetry": "Ag", "relative_intensity": null, "raman_active": true, "kinetic_energy": "H 94%", "motion": "stretches O–H"}, {"frequency_cm-1": 3554, "symmetry": "Au", "relative_intensity": 9, "raman_active": false, "kinetic_energy": "H 94%", "motion": "stretches O–H"}, {"frequency_cm-1": 3556, "symmetry": "Ag", "relative_intensity": null, "raman_active": true, "kinetic_energy": "H 95%", "motion": "stretches O–H"}, {"frequency_cm-1": 3645, "symmetry": "Ag", "relative_intensity": null, "raman_active": true, "kinetic_energy": "H 94%", "motion": "stretches O–H"}, {"frequency_cm-1": 3653, "symmetry": "Au", "relative_intensity": 12, "raman_active": false, "kinetic_energy": "H 94%", "motion": "stretches O–H"}, {"frequency_cm-1": 3764, "symmetry": "Au", "relative_intensity": 6, "raman_active": false, "kinetic_energy": "H 94%", "motion": "stretches O–H"}, {"frequency_cm-1": 3767, "symmetry": "Ag", "relative_intensity": null, "raman_active": true, "kinetic_energy": "H 94%", "motion": "stretches O–H"}]}, "structure": {"cell": {"a": 7.584, "b": 7.771, "c": 9.146, "alpha": 67.3, "beta": 85.52, "gamma": 73.4}, "sites": [["Mn", "2i", 0.1455, 0.2277, 0.2985], ["H", "2i", 0.0088, 0.3235, 0.8046], ["H", "2i", 0.1711, 0.6272, 0.5056], ["H", "2i", 0.1806, 0.7327, 0.8765], ["H", "2i", 0.2121, 0.8716, 0.0944], ["H", "2i", 0.3042, 0.0385, 0.0689], ["H", "2i", 0.3252, 0.994, 0.8557], ["H", "2i", 0.3289, 0.4432, 0.388], ["H", "2i", 0.3553, 0.5001, 0.6027], ["H", "2i", 0.3434, 0.8153, 0.4405], ["H", "2i", 0.413, 0.426, 0.2317], ["H", "2i", 0.4846, 0.7398, 0.134], ["H", "2i", 0.4793, 0.945, 0.3805], ["P", "2i", 0.091, 0.1009, 0.6959], ["P", "2i", 0.2454, 0.4313, 0.9161], ["O", "2i", 0.0242, 0.7945, 0.1946], ["O", "2i", 0.0441, 0.9099, 0.747], ["O", "2i", 0.0548, 0.2319, 0.5242], ["O", "2i", 0.0718, 0.4939, 0.8149], ["O", "2i", 0.263, 0.6077, 0.9521], ["O", "2i", 0.2656, 0.2567, 0.0694], ["O", "2i", 0.3007, 0.0618, 0.7385], ["O", "2i", 0.3048, 0.5822, 0.4954], ["O", "2i", 0.3215, 0.9159, 0.0516], ["O", "2i", 0.3462, 0.365, 0.3219], ["O", "2i", 0.3514, 0.9492, 0.4042], ["O", "2i", 0.4146, 0.3842, 0.8112]], "relaxed_in": "r²SCAN+U+rVV10 (U = 1.7 eV on Mn)", "starting_structure": "a calculated one from the Materials Cloud three-dimensional crystals database, as copied in the data set Massive Atomic Diversity"}, "ground_state": {"method": "r²SCAN+U+rVV10", "program": "dft", "energy_above_hull_meV_per_atom": 0, "magnetic_order": "antiferromagnetic"}, "notes_on_the_results": {"notes": ["The Born charges, as means over directions and each element's atoms, are 2.38 for Mn, 0.66 for H, 3.30 for P and −1.41 for O. A line's dipole needn't follow from the mean Born charges, since their principal values run from 0.28 to 1.93 for H and from −2.56 to −0.77 for O.", "A proton lies in a short hydrogen bond, which harmonic vibrations describe poorly."]}, "run_times": {"this_property": ["r²SCAN+U+rVV10 finite-difference Γ-point phonons with their ground state (54 atoms, 3×3×3 k-mesh, spin-polarised): 2.9 h on 16 vCPUs (Intel Xeon).", "r²SCAN+U+rVV10 single point with Berry-phase polarisation, 163 runs (54 atoms, 3×3×3 k-mesh, spin-polarised): 14 to 75 s each on 16 vCPUs, summing to 90 min.", "HSE06 single point (54 atoms, 8 k-points, spin-polarised): 3.7 min on 16 vCPUs (Intel Xeon).", "HSE06 DFPT permittivity and Born charges with their ground state (54 atoms, 8 k-points, further k-points of its own for the field's response, spin-polarised): 14 min on 32 vCPUs (Intel Xeon).", "Together these used 79 vCPU-hours."]}}